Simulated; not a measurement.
{"fragment": "MoO2", "formula": "MoO2", "face": "Mo(110)", "about": "Part of a network of reactions for the thermal atomic layer deposition of Mo on itself. The slab was cut from the crystal at rev-vdW-DF2's lattice (a = 3.149 Å), and is 6.7 Å thick, with its lowest 50% of atoms held. In rev-vdW-DF2's tests of this slab with Cl, CO and an adatom, a finer k-mesh than the energies' moved an energy of adsorption by up to 0.03 eV (1.5%), a wider cell (where the site was the same) by 0.02 eV (0.8%), and more held layers by 0.02 eV (0.9%), where the percentages are of those energies' mean size. ", "method": "Plane-wave PAW DFT. rev-vdW-DF2 made the structures and vibrations, from starts that learned potentials proposed, and r²SCAN+rVV10, optB88-vdW and RPBE are single points on those structures. optB88-vdW is close kin to rev-vdW-DF2, so their agreement shows little, and RPBE has no dispersion, so it binds large fragments too weakly. A star marks what is adsorbed. Each fragment is alone in its cell on a clean face, where a film that grows is crowded and rough. Energies are electronic, with no zero-point energy unless they say so. The slab is Mo64, with its lowest 32 atoms held, in a cell of 1.12 nm² by 22.5 Å, with a dipole correction. Its k-mesh is 2×2 shifted for structures and 3×3 for energies, which are extrapolated from a Gaussian smearing of 0.2 eV. Each energy had a search for lower electronic states. rev-vdW-DF2's also tested for a magnet, and the other methods have spin only where it found one. Free molecules and solids were relaxed in rev-vdW-DF2 too, in cells and meshes of their own, and each method has one cutoff for them and the slab. Atoms count as bonded within 1.22 times the sum of their covalent radii plus 0.1 Å, and hollows of different stacking aren't told apart. Wavenumbers are with the slab held still, so by the reduced mass the stretch of a bond to one of its atoms is too low, by up to about half where that atom is much the lighter.", "search": "The learned potential PET-MAD relaxed 48 starts, which were made by docking it at random sites. It then tried 32 changes to the lowest. Another learned potential relaxed 48 more starts. DFT relaxed 5 of the proposed structures.", "known_errors": ["Against 9 binding energies of H, O and small molecules on Ru, Rh and Ir, derived from measurements, the mean absolute error was 0.33 eV (29% of the mean size) in rev-vdW-DF2, 0.49 (43%) in r²SCAN+rVV10, 0.33 (29%) in optB88-vdW and 0.29 (25%) in RPBE. In rev-vdW-DF2, all of them were too strong. RPBE's error is mostly that of NH₃ and two alkanes, which it binds too weakly or not at all. In rev-vdW-DF2, 7 differences between them of over 0.2 eV (0.61 on average) were 25% off, and 100% had the right sign. So rev-vdW-DF2 missed our pass mark (0.2 eV and 25%, with differences under 50% off and 85% right in sign). Trends between faces are barely tested. No measured case had a halogen, a precursor or a large ligand, or was on Mo or a compound.", "In all 26 whole reactions that were checked against tabulated enthalpies (of metal halides, carbonyls and RuO₄), all four methods put the way from the gaseous precursor to the film too far uphill, by a mean 1.6 to 1.9 eV a molecule (47% to 57% of the mean size). Their spread doesn't show this error, and how it's shared among the steps is unknown.", "A random 75 early fragments were searched again, about three times as hard and from another seed. In rev-vdW-DF2 that found a state over 0.1 eV lower (3% of a mean formation energy) in 6 of them, by at most 0.8 eV. The larger ones among them had had about 50 to 65 starts on PET-MAD, where later ones have 112."], "adsorption_energy_eV": {"reaction": "MoO2(g) → MoO2*", "unpaired_electrons_in_the_gas": 2, "rev-vdW-DF2": -6.36, "r²SCAN+rVV10": -6.63, "optB88-vdW": -6.28, "RPBE": -4.81, "range": "1.82 eV, 30% of their mean size (0.35 eV without RPBE)", "signs": "agree"}, "formation_energy_eV": {"reaction": "Mo(solid) + 2 H2O(g) → MoO2* + 2 H2(g)", "rev-vdW-DF2": -2.09, "r²SCAN+rVV10": -2.19, "optB88-vdW": -2.31, "RPBE": -1.23, "range": "1.08 eV, 55% of their mean size (0.22 eV without RPBE)", "signs": "agree"}, "desorption": {"about": "Whole, by detailed balance with an ideal gas, assuming that every collision sticks with no barrier, on 15 sites a nm². It may react sooner. The adsorbate's atoms vibrate harmonically on a rigid slab, with imaginary modes and those under 50 cm⁻¹ raised to that, which understates the entropy of what is loosely bound.", "°C": [200, 300, 400], "rev-vdW-DF2_zero_point_change_on_adsorbing_eV": 0.03, "free_energy_of_adsorption_at_10_Pa_eV": {"rev-vdW-DF2": [-4.9, -4.61, -4.32], "r²SCAN+rVV10": [-5.18, -4.89, -4.6], "optB88-vdW": [-4.83, -4.54, -4.25], "RPBE": [-3.36, -3.06, -2.78]}, "log10_rate_constant_per_s": {"rev-vdW-DF2": [-48.4, -36.7, -28.6], "r²SCAN+rVV10": [-51.3, -39.1, -30.6], "optB88-vdW": [-47.6, -36.1, -28.0], "RPBE": [-31.9, -23.1, -17.0], "range": [19.4, 16.0, 13.6], "range_without_RPBE": [3.7, 3.0, 2.6]}}, "in_rev-vdW-DF2": {"bonded": "Mo to 4 Mo; O to 3 Mo (×2)", "bonds_to_the_slab_Å": {"Mo1–Mo(s)": [2.42, 2.42, 2.78, 2.78], "O2–Mo(s)": [2.13, 2.15, 2.15], "O3–Mo(s)": [2.13, 2.15, 2.15]}, "own_bonds_Å": {"Mo1–O2": 2.16, "Mo1–O3": 2.16}, "bader_charge_e": -1.75, "bader_charges_e": {"Mo1": 0.49, "O2": -1.12, "O3": -1.12}, "work_function_eV": {"clean": 4.84, "with_it": 4.49}, "d_band_centre_of_the_bonded_atoms_when_clean_eV": -0.21, "largest_move_of_a_slab_atom_Å": 0.15, "wavenumbers_cm-1": "117 152 232 308 316 340 363 448 459", "poses_and_their_eV_above_it_on_the_structures_mesh": [["Mo to 4 Mo; O to 3 Mo (×2)", 0.0], ["Mo to 4 Mo; O to 3 Mo; O to 1 Mo", 0.33], ["Mo to 4 Mo; O to 1 Mo; O to 3 Mo", 0.48], ["Mo to 4 Mo; O to 3 Mo (×2)", 0.49]], "structure_Å": "Mo1 0.00 0.00 1.76; O2 -0.31 2.11 1.43; O3 0.31 -2.11 1.43; Mo(s) -1.03 -1.30 0.00; Mo(s) -1.81 1.32 0.11; Mo(s) 1.81 -1.32 0.11; Mo(s) 1.03 1.30 0.00; Mo(s) -0.04 3.81 0.13; Mo(s) 0.04 -3.81 0.13"}, "doubts": ["Some of these results are doubtful; see the notes after them."], "notes_on_the_results": {"doubts": ["In DFT 1 of its 5 starts didn't stay whole, and the lowest of those became MoO* + O*, so this minimum may be a high and short-lived one, whose energy is no guide to how strongly the face binds it."]}, "run_times": ["a search for a fragment's poses with the learned potential PET-MAD (67 atoms): 104 s on 16 vCPUs (AMD EPYC).", "relaxations with a learned potential, and not DFT (67 atoms): 5 s on one shared H100.", "rev-vdW-DF2 relaxation of a slab, 6 runs (64 to 67 atoms): 29 to 121 s each on 16 vCPUs (AMD EPYC).", "rev-vdW-DF2 single point on a slab, with a search for lower electronic states, 3 runs (64 to 67 atoms): 19 to 242 s each on 16 vCPUs (AMD EPYC).", "r²SCAN+rVV10 single point on a slab, with a search for lower electronic states, 2 runs (64 to 67 atoms): 102 to 123 s each on 16 vCPUs (AMD EPYC).", "optB88-vdW single point on a slab, with a search for lower electronic states, 2 runs (64 to 67 atoms): 33 to 37 s each on 16 vCPUs (AMD EPYC).", "RPBE single point on a slab, with a search for lower electronic states, 2 runs (64 to 67 atoms): 28 to 32 s each on 16 vCPUs (AMD EPYC).", "rev-vdW-DF2 force constants of an adsorbate by finite differences in the DFT code (67 atoms): 174 s on 16 vCPUs (AMD EPYC)."]}